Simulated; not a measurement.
{"formula": "Nd5Fe2B6", "space_group": "R-3m", "property": "altermagnetism and spin splitting", "method": {"name": "r²SCAN", "program": "our DFT code", "known_error": "Its classing of a given order agreed with a second analysis for all 137 antiferromagnets in our tests, so it is as sure as the calculated order and structure."}, "notes": ["The class leaves out the moments of the 4f electrons that are held in the core, and so holds only while those have no order of their own.", "The remaining notes are on the crystal's structure and ground state.", "Nd is calculated as trivalent, with its 4f electrons held in the core, so their moment and levels are left out. Its PAW file is pslibrary's, regenerated with an added f projector that was set by agreement with VASP.", "r²SCAN puts the magnetic metals Cr, Fe and Co too low in energy beside many of their compounds, so one that has been made can seem unstable, most of all where that element is among its competing phases.", "r²SCAN can give a metal moments that are too large, or that the real one lacks, and can choose the wrong order."], "caution": "The crystal's structure or ground state is in some doubt; see the notes after the results.", "values": {"is_altermagnet_without_4f_moments": false, "largest_spin_moment_within_a_sphere_without_4f_moments_μB": 1.73}, "structure": {"cell": {"a": 5.458, "c": 24.889}, "sites": [["Nd", "3a", 0, 0, 0], ["Nd", "6c", 0, 0, 0.2504], ["Nd", "6c", 0, 0, 0.4177], ["Fe", "6c", 0, 0, 0.1205], ["B", "18g", 0.3339, 0, 0.5]], "relaxed_in": "r²SCAN", "starting_structure": "a calculated one from the Materials Project"}, "ground_state": {"method": "r²SCAN", "program": "our DFT code", "energy_above_hull_meV_per_atom": 32, "magnetic_order_without_4f_moments": "antiferromagnetic"}, "notes_on_the_results": {"notes": ["In the calculated order, spins are opposed in 2/3 of the Fe–Fe pairs at 3.90 Å and in 2/3 at 5.46 Å. The real crystal's pattern can be another.", "It isn't an altermagnet, since a translation takes one spin's atoms to the other's, which makes the two spins' bands the same at every k-point. None of the orders that were searched is one.", "The remaining notes are on the crystal's structure and ground state.", "Such an estimate is often off by about 15 meV per atom. The estimate rests on a structure that a learned potential relaxed, and DFT didn't.", "In its magnetic order, a distortion shifts atoms by up to 0.01 Å, which is averaged out in the structure that is given."]}}